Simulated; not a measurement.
{"formula": "CuAu2", "space_group": "I4/mmm", "property": "Bader charges", "method": {"name": "r²SCAN, with Bader's analysis of the density", "program": "our DFT code", "known_error": "In our tests on over 100 crystals, our DFT code's and VASP's mean charges of an element differed by 0.01 e in the median, and by about 0.3 e at most, in perchlorates, where our DFT code's match a calculation with all the electrons."}, "notes": ["A Bader charge is not an oxidation state: in a salt it's usually smaller, and in an alloy it also counts how the atoms share the space.", "Our own script averages the atoms' charges, and gives any maximum of the density on a bond between two like atoms of a non-metal or metalloid to those atoms.", "Electrons between the atoms, as in an electride, count as an atom's unless the density has a maximum there.", "The values leave out spin–orbit coupling."], "structure": {"cell": {"a": 2.853, "c": 11.478}, "sites": [["Cu", "2a", 0, 0, 0], ["Au", "4e", 0, 0, 0.3457]], "relaxed_in": "r²SCAN", "starting_structure": "a calculated one from the Alexandria database"}, "values": {"mean_charges_e": {"Cu": 0.39, "Au": -0.19}, "mean_basin_volumes_Å3": {"Cu": 10.9, "Au": 17.9}}, "ground_state": {"method": "r²SCAN", "program": "our DFT code", "energy_above_hull_meV_per_atom": 0, "magnetic_order": "none"}, "notes_on_the_results": {"notes": ["The remaining notes are on the crystal's structure and ground state.", "The crystal's relaxation began in space group C2/m with 6 atoms in the primitive cell, and ended within 0.03 Å of the higher symmetry of space group I4/mmm."]}, "run_times": {"this_property": ["Our DFT code, r²SCAN single point with Bader charges (3 atoms, 4,608 k-points): 19 s on 4 vCPUs (AMD EPYC)."]}}